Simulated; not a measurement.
{"step": "Si• + H₂ → Si–H + H", "site": "a dangling bond on Si, backed by two O and one Si", "place": "1.4 Å into the amorphous SiO₂ from interface 1, Si(111) under SiO₂", "stack": "SiO₂ on Si(111)", "series": ["a molecule that passivates one dangling bond and frees an H atom (at H147, a dangling bond on Si, backed by two O and one Si) in a stack of SiO₂ on Si(111), by the molecule", "the step X• + H₂ → X–H + H (X is the site's own atom), at the dangling bonds in a stack of SiO₂ on Si(111)"], "model": "The clean cell has 273 atoms and is 11.5 × 13.3 Å in the plane. It repeats 18 Å of Si and 12 Å of amorphous SiO₂, with no vacuum. In the plane the Si has r²SCAN's lattice constant (a = 5.444 Å). The film is one small, fully bonded network of about 2.3 g/cm³, which stands in for the glass. The channel's atoms with one, two and three bonds to O number 10, 1 and 0 at interface 1, and 10, 0 and 0 at interface 2. The cell is one of 48 networks that were annealed by switching bonds under a model of springs, with six H atoms on chosen sorts of site. The learned potential PET-MAD relaxed the lowest, and r²SCAN chose among eight for a low energy, a clean gap, a small field in the channel and a usual density. The cell was aged until 47 anneals and pushes with PET-MAD proposed nothing that r²SCAN put 0.01 eV lower. r²SCAN then relaxed its atoms and its period. A real interface has many local structures, and this is only one.", "method": "Plane-wave PAW DFT in our DFT code, with waves that fade out about a cutoff of 510 eV and end at 561, the one k-point (¼, ¼, ¼) and 0.01 eV of Gaussian smearing. A model of springs sketched routes for this step, with its possible partners and the sides from which they meet. A learned potential followed those, and proposed 2 routes. The meta-GGA r²SCAN took a single point at each one's top, and relaxed the ends of each, with all atoms free in a fixed lattice. It ran a climbing-image nudged elastic band of five inner images on 2 of them, and the one with about the lowest top is given, with a preference for the named bonds and for low ends. The screened hybrid HSE06 then relaxed that route's ends and band again. The values in the double range-separated hybrid HISS and the long-range corrected hybrid LC-ωPBE are single points on HSE06's structures. The values in r²SCAN+rVV10 and the GGA RPBE are single points on r²SCAN's structures. The periodic images of each stage's fitted dipole are removed by this study's own model of layered dielectrics. Every functional's start, top and end were solved with a search for lower electronic states. This is one step at one site of one model, and another mechanism can be lower. The energies have no vibrations, tunnelling or temperature.", "known_errors": "Against 10 measured activation energies of H₂'s reaction with dangling bonds and of the H's loss, with zero-point terms, HSE06 was 0.35 eV off on average (16% of their size). That missed our marks, but beat predicting no change between like cases. The others' mean misses were: HISS 0.36 eV (17%), r²SCAN 0.39 eV (18%). At the Si and Ge of a channel, its barriers counted from H₂ in the gas were on average 0.33 eV too low (21%), and its energies to free an H atom 0.48 eV too high (18%). Some of the measured barriers count from H₂ dissolved in the oxide, which could move that first error by 0.1 eV (6%) either way. Those are all in Si, SiGe, SiC or SiO₂, and no other material's, passivant's or step's energy was checked. In 162 cases drawn at random, a wider search from another seed found a top over 0.1 eV lower in r²SCAN for 11, by up to 1.05 eV (65% of its barrier). In 124 cases, VASP's r²SCAN barrier on the same structures differed by 0.01 eV on average (0.9%). A site alone was relaxed once from the clean stack's structure, with no search for lower forms. ", "notes": ["In HSE06 and r²SCAN the H that is given off ends bonded to Si123, and not as a free atom.", "In HSE06 and r²SCAN the program warned that an end may lie above its minimum, which would make the barrier from it too low.", "In HSE06 the path passes a well of at least 0.25 eV, so it is more than one step, and only one of its tops was climbed.", "In r²SCAN the path passes a well of at least 0.22 eV, so it is more than one step, and only one of its tops was climbed.", "In HSE06, HISS, LC-ωPBE, r²SCAN and r²SCAN+rVV10 the end has spin or a change of bonds elsewhere in the stack. Its energy then depends on this thin cell, so no barrier or reaction energy uses it.", "In RPBE the end has a hole in the stack's own bands, or on atoms further from the site. Its energy then may depend on this thin cell, so no barrier or reaction energy uses it."], "conventions": "The reaction energy is the end's less the start's. Each is this route's own local minimum, with the reactants or the products side by side, and their lowest form can lie well under it. Atoms keep their numbers in the clean stack, but for added ones and the site's own H, which follow those, and z runs across the layers. Each near atom is given in one periodic image, so a bond may cross the cell's edge. An IAO charge is an atom's charge in our DFT code's intrinsic atomic orbitals.", "bonds_in_HSE06": {"broken": ["Si111–Si123", "H274–H275"], "formed": ["Si123–H275", "Si146–H274"]}, "barrier_eV": {"HSE06": 0.54, "HISS": 0.64, "LC-ωPBE": 0.75, "r²SCAN": 0.52, "r²SCAN+rVV10": 0.54, "RPBE": 0.56}, "eV over the neutral dangling bond alone and H₂ in the gas": {"start": {"HSE06": 0.12, "HISS": 0.1, "LC-ωPBE": 0.14, "r²SCAN": 0.06, "r²SCAN+rVV10": -0.03, "RPBE": 0.27}, "top": {"HSE06": 0.66, "HISS": 0.74, "LC-ωPBE": 0.89, "r²SCAN": 0.58, "r²SCAN+rVV10": 0.5, "RPBE": 0.83}}, "eV over the neutral passivated site alone and a free H atom": {"start": {"HSE06": -0.59, "HISS": -0.52, "LC-ωPBE": -0.47, "r²SCAN": -0.77, "r²SCAN+rVV10": -0.84, "RPBE": -0.68}, "top": {"HSE06": -0.05, "HISS": 0.12, "LC-ωPBE": 0.28, "r²SCAN": -0.25, "r²SCAN+rVV10": -0.31, "RPBE": -0.12}}, "reaction_energy_between_the_separated_parts_eV": {"HSE06": 0.71, "HISS": 0.62, "LC-ωPBE": 0.61, "r²SCAN": 0.83, "r²SCAN+rVV10": 0.81, "RPBE": 0.95}, "agreement_of_the_functionals": {"spread_of_the_barrier": "0.23 eV, or 43% of HSE06's barrier"}, "paths": {"HSE06": {"distance_along_it_angstrom": [0.0, 1.35, 2.71, 4.01, 5.45, 6.39, 8.03], "uncorrected_energy_eV": [0.0, 0.14, 0.54, -0.24, -0.2, 0.02, -0.2], "lengths_angstrom": {"Si111–Si123": [2.44, 2.43, 2.44, 2.41, 2.35, 2.56, 3.6], "Si123–H275": [3.59, 2.87, 2.77, 2.88, 2.2, 1.66, 1.5], "Si146–H274": [2.76, 2.37, 1.68, 1.47, 1.48, 1.48, 1.48], "H274–H275": [0.75, 0.76, 1.03, 2.05, 2.8, 2.85, 2.84]}}, "r²SCAN": {"distance_along_it_angstrom": [0.0, 1.25, 2.71, 4.02, 5.27, 6.36, 7.86], "uncorrected_energy_eV": [0.0, 0.12, 0.52, -0.23, -0.15, -0.02, -0.22], "lengths_angstrom": {"Si111–Si123": [2.45, 2.44, 2.44, 2.42, 2.38, 2.62, 3.59], "Si123–H275": [3.6, 2.91, 2.78, 2.89, 2.28, 1.6, 1.5], "Si146–H274": [2.78, 2.41, 1.7, 1.47, 1.48, 1.48, 1.48], "H274–H275": [0.75, 0.76, 1.02, 2.05, 2.62, 2.84, 2.87]}}}, "hydrogen's_vibrations_in_r²SCAN": {"moving_atoms_with_all_others_held": ["H274", "H275"], "harmonic_modes_per_cm": {"start": [125, 217, 264, 353, 416, 4313], "top": ["579i", 581, 614, 855, 985, 1330], "end": [571, 655, 758, 811, 2093, 2177], "H₂ in the gas": [4437]}, "zero_point_energy_to_add_eV": {"barrier": {"H": -0.082, "D": -0.058}, "top_over_H₂_in_the_gas": {"H": 0.0, "D": 0.0}, "reverse_barrier": {"H": -0.167, "D": -0.118}, "reaction_energy": {"H": 0.085, "D": 0.06}}}, "rates": {"about": "Estimates as (kT/h) exp(−barrier/kT), with any zero-point term above, and with no entropy or tunnelling. They are for atoms that already lie as at that end, so the supply of a reactant isn't in them. A barrier under 0.15 eV has none, nor has a path with no top between its ends, or an end that is held or that lies over a dip. The isotope ratio is from the harmonic partition functions of the modes above. An error of 0.1 eV is a factor of 18 at 125 °C, and of 6 at 400 °C.", "forward at 125 °C": {"log10_per_second": {"HSE06": 7.1, "HISS": 5.9, "LC-ωPBE": 4.5, "r²SCAN": 7.4, "r²SCAN+rVV10": 7.1, "RPBE": 6.9}, "spread_in_decades": 2.9, "rate_over_that_with_D_for_every_moving_H": 4.1}, "forward at 400 °C": {"log10_per_second": {"HSE06": 9.7, "HISS": 9.0, "LC-ωPBE": 8.1, "r²SCAN": 9.9, "r²SCAN+rVV10": 9.7, "RPBE": 9.6}, "spread_in_decades": 1.8, "rate_over_that_with_D_for_every_moving_H": 2.8}}, "electrons_in_HSE06": {"gap of Si, eV": 1.13, "start": {"iao_charges": {"H274": -0.02, "H275": 0.0, "Si146": 1.0}, "hirshfeld_spins": {"Si146": 0.53, "Si135": 0.12}, "localised orbitals over the valence edge of Si": [{"eV": 0.13, "spin": "up", "filling": 1.0, "largest_shares": {"Si146": 0.38, "Si135": 0.15, "H274": 0.08, "O199": 0.07}}]}, "top": {"iao_charges": {"H274": -0.07, "H275": -0.04, "Si146": 1.19}, "hirshfeld_spins": {"Si146": 0.2, "H275": 0.18, "Si143": 0.1, "H274": 0.07}, "localised orbitals over the valence edge of Si": [{"eV": 0.04, "spin": "up", "filling": 1.0, "largest_shares": {"H275": 0.16, "H274": 0.11, "Si146": 0.1, "Si123": 0.06}}, {"eV": 1.32, "spin": "down", "filling": 0.0, "largest_shares": {"H275": 0.15, "H274": 0.09, "Si146": 0.07, "Si143": 0.06}}]}, "end": {"iao_charges": {"H274": -0.15, "H275": -0.04, "Si146": 1.18}, "hirshfeld_spins": {"Si111": 0.49}}}, "ends_in_HSE06": {"start": [{"atom": "H274", "bonds_angstrom": {"H275": 0.747}}, {"atom": "H275", "bonds_angstrom": {"H274": 0.747}}, {"atom": "Si146", "bonds_angstrom": {"O256": 1.647, "O199": 1.657, "Si135": 2.358}, "bond_angles_degrees": [105.6, 111.6, 113.5]}], "end": [{"atom": "H274", "bonds_angstrom": {"Si146": 1.48}}, {"atom": "H275", "bonds_angstrom": {"Si123": 1.499}}, {"atom": "Si146", "bonds_angstrom": {"H274": 1.48, "O256": 1.642, "O199": 1.647, "Si135": 2.347}, "bond_angles_degrees": [104.5, 107.9, 108.9, 109.9, 111.8, 113.8]}]}, "near_atoms_in_HSE06_angstrom": {"start": {"H275": [0.62, -1.14, 1.56], "H274": [-0.07, -0.86, 1.53], "Si143": [1.45, 0.94, -1.26], "O235": [1.75, 1.34, 0.33], "Si146": [-2.24, 0.74, 0.92], "Si123": [1.37, -1.38, -1.94], "Si135": [-2.45, 0.82, -1.43], "Si134": [-0.59, -2.67, -1.42], "O256": [-1.81, 2.2, 1.54], "O244": [-0.88, -3.14, 0.14], "O239": [2.94, -0.72, 2.11], "O199": [-3.7, 0.19, 1.48], "Si174": [-0.78, 3.47, 1.58], "O152": [-0.99, 0.67, 3.99], "O273": [3.74, -2.22, 0.19], "Si186": [4.18, -0.93, 1.08], "Si137": [3.4, -2.46, -1.41], "O250": [1.56, 0.33, 4.2], "Si179": [2.81, -0.6, 3.72], "O217": [-4.21, -2.18, 0.3], "H153": [-1.8, 1.04, 4.35], "O265": [0.32, -3.17, 3.57], "Si111": [1.37, -1.39, -4.39], "Si178": [-4.41, -1.28, 1.63], "O220": [-3.78, -1.94, 2.95]}, "top, those over 0.1 Å from the start": {"H275": [0.0, 0.0, 0.0], "H274": [-0.78, -0.06, 0.67], "Si143": [1.33, 0.85, -1.12], "O235": [1.85, 1.37, 0.39], "Si146": [-2.23, 0.78, 0.82], "O199": [-3.54, 0.09, 1.52]}, "end, those over 0.1 Å from the start": {"H275": [1.27, -1.53, 0.44], "H274": [-1.09, -0.19, 1.28], "Si143": [1.43, 0.96, -1.15], "O235": [1.7, 1.48, 0.41], "Si123": [1.32, -1.41, -1.05], "O244": [-1.1, -3.17, 0.16], "O199": [-3.6, 0.21, 1.5], "O273": [4.02, -2.3, 0.27], "Si186": [4.28, -0.95, 1.14], "Si137": [3.43, -2.48, -1.29], "H153": [-1.79, 1.14, 4.4], "Si111": [1.39, -1.41, -4.65], "O220": [-3.67, -1.94, 2.93]}}, "other_routes_in_r²SCAN": ["It came to the given one's energies again."], "run_times": ["r²SCAN relaxation in our DFT code (273 atoms): 68 s on 16 vCPUs (AMD EPYC).", "r²SCAN single point with a search for lower states in our DFT code, 5 runs (272 to 274 atoms): 159 to 467 s each on 16 vCPUs (AMD EPYC, Intel Xeon).", "sketches of the reaction's routes from a model of springs: 5 s on 2 vCPUs (AMD EPYC).", "searches for saddles and their ends with a learned potential, and not DFT (274 atoms): 9 s on one shared H100.", "r²SCAN single point in our DFT code, 2 runs (274 atoms): 65 to 130 s each on 16 vCPUs (AMD EPYC).", "r²SCAN relaxation of a reaction's end in our DFT code, 5 runs (272 to 274 atoms): 161 to 259 s each on 16 vCPUs (AMD EPYC).", "r²SCAN elastic band in our DFT code, 2 runs (274 atoms): 1,524 to 3,605 s each on 32 vCPUs (AMD EPYC, Intel Xeon).", "HSE06 relaxation in our DFT code (273 atoms): 340 s on 16 vCPUs (AMD EPYC).", "HSE06 single point with a search for lower states in our DFT code, 4 runs (273 to 274 atoms): 35 to 45 s each on one H200.", "HSE06 relaxation of a reaction's end in our DFT code, 3 runs (272 to 274 atoms): 20 to 26 s each on one H200.", "HSE06 elastic band in our DFT code (274 atoms): 292 s on one H200.", "HSE06 single point with a search for lower states in our DFT code (272 atoms): 47 s on one H100.", "HISS single point with a search for lower states in our DFT code, 4 runs (273 to 274 atoms): 47 to 85 s each on one H200.", "HISS single point with a search for lower states in our DFT code (272 atoms): 90 s on one H100.", "RPBE single point with a search for lower states in our DFT code, 5 runs (272 to 274 atoms): 81 to 230 s each on 16 vCPUs (AMD EPYC).", "r²SCAN+rVV10 single point with a search for lower states in our DFT code, 5 runs (272 to 274 atoms): 128 to 469 s each on 16 vCPUs (AMD EPYC, Intel Xeon).", "LC-ωPBE single point with a search for lower states in our DFT code, 4 runs (273 to 274 atoms): 80 to 121 s each on one H200.", "LC-ωPBE single point with a search for lower states in our DFT code (272 atoms): 117 s on one H100.", "r²SCAN displacements of hydrogen in our DFT code, 3 runs (274 atoms): 612 to 1,256 s each on 16 vCPUs (AMD EPYC, Intel Xeon)."]}